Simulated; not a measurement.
{"formula": "Zn5Al4", "space_group": "I4/mmm", "property": "optical response and colour of a metal", "method": {"name": "r²SCAN", "program": "dft", "known_error": "In our tests on 21 metals, its reflectance near 633 nm missed the measured one by 4 percentage points in the median, but by 19 to 28 in copper, TiN and AuAl₂, and in an earlier test by 38 in VN."}, "notes": ["The spectrum is that of independent particles, without local fields or spin–orbit coupling. The free electrons' damping isn't calculated, but taken as 0.1 eV. The transitions between bands are smeared by 0.1 eV, and their lifetimes, which would smooth peaks and dips, are left out.", "A reflectance is a flat surface's at normal incidence, and the colour is that of its mirror reflection in daylight. They and ε are means over polarisations. The film is free-standing and has that mean ε, and the sunlight is AM1.5G. The sphere is far smaller than the wavelength, and a value for a range is a mean over photon energy. The dip is the lowest clear local minimum from 390 to 750 nm, and its place is only rough.", "The lowest plasmon is taken as the first energy at which ε₁ rises through zero with an ε₂ under 2, or under 5 if that zero is sharp. The strongest peak of energy loss can lie far higher. Over 8 eV ε₁ often grazes zero, so the plasmon can be many eV wide, and another zero could have counted. Its energy hasn't been tested against measurement."], "structure": {"cell": {"a": 8.369, "c": 3.92}, "sites": [["Zn", "2a", 0, 0, 0], ["Zn", "8i", 0.335, 0, 0], ["Al", "8h", 0.3331, 0.3331, 0]], "relaxed_in": "r²SCAN", "starting_structure": "a calculated one from the Alexandria database"}, "values": {"unscreened_plasma_energy_of_free_electrons_eV": 10.97, "least_unscreened_plasma_energy_over_polarisations_eV": 10.68, "polarisation_of_plasmon_and_onset": "none, as they are those of the mean ε", "lowest_plasmon_eV": 14.17, "interband_onset_eV": null, "reflectance_percent": {"450 nm": 86, "550 nm": 76, "633 nm": 71, "650 nm": 71}, "permittivity_at_633_nm": {"ε1": -16, "ε2": 26}, "dip_in_reflectance": {"wavelength_nm": 630, "reflectance_percent": 71}, "interband_ε2": {"0.5 eV": 116, "0.75 eV": 28, "1 eV": 11, "1.25 eV": 6.6, "1.5 eV": 5.5, "2 eV": 27, "3 eV": 9.8, "5 eV": 1.4}, "plasmonic_quality_−ε1/ε2_at_633_nm": 0.6, "colour_CIELAB": {"L*": 90, "a*": 0, "b*": -7, "C*": 7}, "sunlight_absorbed_by_an_opaque_piece_percent": 12, "daylight_through_a_10_nm_film_percent": 10, "width_of_hyperbolic_range_eV": 0.0, "absorption_of_a_small_sphere_in_water_um2_per_um3": {"400 to 700 nm": 5.3, "700 to 1350 nm": 0.72}, "mean_interband_ε2_from_800_to_2500_nm": 23}, "ground_state": {"method": "r²SCAN", "program": "dft", "energy_above_hull_meV_per_atom": 47, "magnetic_order": "none"}, "notes_on_the_results": {"notes": ["The free electrons' plasma energy is 10.97 eV (10.7 across c and 11.5 along c). With the transitions between bands, the lowest plasmon lies at 14.17 eV, where the mean ε₁ rises through zero and ε₂, with the free electrons' part, is 0.44.", "Up to 8 eV, the mean ε₂ of the transitions between bands has a local peak of 31 at 2.2 eV. It is already over 1 at 0.3 eV, the lowest energy that is looked at, so no onset is given. A clear window, in which it stays under 1 just above the plasmon, is looked for only where the plasmon lies under 5 eV.", "Between 0.5 and 5 eV, a small sphere of it in water absorbs with its most prominent peak at 1.88 eV, where its cross-section for each volume is 7.1 μm² per μm³ and ε is −15 + 17i for the polarisation that absorbs most. By 5 eV that cross-section has risen further, to 35. The sphere's plasmon needs ε₁ near −3.5 and a small ε₂.", "The remaining notes are on the crystal's structure and ground state.", "Another structure of this formula, one from Alexandria in space group I4/mmm too but with its atoms arranged differently, lies 7 meV per atom below the crystal."]}, "run_times": {"this_property": ["r²SCAN single point with independent-particle optics (9 atoms, 648 k-points, 82 bands, k·p interpolation between the k-points): 99 s on 4 vCPUs (Intel Xeon)."]}}